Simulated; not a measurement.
{"film": "amorphous As₂Se₃", "guest": "Bi", "charge": "+1", "method": "Plane-wave PAW DFT in our DFT code, at Γ, in fixed periodic cells with one added atom of the guest. Many starts were proposed by a learned potential, and r²SCAN found every structure here, with a cutoff of 330 eV, coarse grids and a held total spin. Energies are single points at those structures, with a free spin and the program's search for lower electronic states, in r²SCAN, r²SCAN+rVV10 and PBEsol at 570 eV, and in HSE06 and DD-PBE0 at 510 eV. (The cutoffs are smooth, and the program's warnings quote their upper ends, 10% higher.) Another method may prefer another site, spin or path than r²SCAN's. DD-PBE0 is PBE0 with 1/ε∞ of exact exchange, here 0.13. A full shell with a wide gap was tested for a magnetic state only in r²SCAN. There is no spin–orbit coupling, and no thermal or zero-point term. A cell's highest filled and lowest empty Kohn–Sham levels are given where they lie at the guest, shifted for its images, which can put them outside the gap.", "cells": "The film is modelled by 6 periodic cells, with no surface, which were chosen from 10 for a low energy and a wide gap. First a learned NEP potential quenched them from the melt at a median rate of about 0.5 K/ps under 0.3 GPa, and the learned PET-MAD-S 1.6 annealed those. r²SCAN, in an earlier build of our DFT code, then aged each by keeping whichever of over 100 local disturbances lowered it, and r²SCAN+rVV10 relaxed it to zero stress. This record uses 2 of them.", "check_against_measurements": "r²SCAN's barriers of Ag⁺ and Au⁺ are 33% and 23% under tracers' 0.89 and 1.15 eV in bulk glass (Süptitz and Willert, phys. stat. sol. (a), 1975). In the method's main check, which it missed, singly charged ions' barriers in SiO₂ and As₂Se₃ were about a quarter too low.", "known_errors": "Cells' barriers scatter by a median 21% of their mean. A missed chain leaves a barrier too high, and a missed site too low. Searched twice as hard from another seed, 11 barriers under 2.8 eV moved by a mean of 7% (37% at worst). Higher ones are usually too high: 11 moved by a mean of 12% (39% at worst), mostly downwards. The RPA, at r²SCAN's structures, differed from 113 full shells' barriers by a mean of 4%, and VASP's r²SCAN from 14 barriers by 1%. In cells four times as large, 9 barriers at charge +1 moved by a mean of 1.4%, and 3 other saddles weren't found again. Real films have rarer and deeper traps, and other defects, than a few small cells do.", "film_alone": {"atoms_in_a_cell": {"As": 42, "Se": 63}, "density_g_per_cm3": 4.47, "r²SCAN_permittivity_at_Γ_as_a_median_of_three_cells": {"static": 10.57, "optical": 7.47}, "gap_at_Γ_eV": {"r²SCAN": 1.52, "r²SCAN+rVV10": 1.5, "PBEsol": 1.23, "HSE06": 2.0, "DD-PBE0": 2.0}, "flaws_summed_over_these_cells": {"As with 4 bonds": 1, "Se with 3 bonds": 2, "Se with 1 bonds": 1}}, "definitions": "A cell's barrier is the highest top on the lowest chain of hops found that takes the guest from its lowest site to a site at least 10 Å away, and counts from the lowest site. The search, in r²SCAN, pulled the guest from the low sites in many directions, ran elastic bands between some of them, converged the saddles that mattered, and relaxed to both sides of each. The other methods were run only at the first site and r²SCAN's one or two highest tops, so they can miss their own highest. It's that atom's own barrier, with no field and no other defect. The charge is the whole cell's, and the barrier has no correction for its images. The film's strain energy is that of its atoms as they stand, with the guest taken away, over the untouched film. Its lasting change compares the last site with the first, each emptied and relaxed. Two of the film's atoms count as bonded up to 0.33 Å over their covalent radii's sum, unless both are Si, Ge, B or P and they share two or more N, O or C neighbours. A bond is listed as broken or made only if their distance also changes by over 0.5 Å, and a metal's contacts with metals, Si or Ge aren't listed.", "this_charge's_mean_energy_over_the_stablest_at_mid-gap_eV": {"r²SCAN": 0.0, "HSE06": 0.0}, "methods_spread_percent_of_r²SCAN's": 33, "methods_agree_on_the_cells'_order": true, "rates": {"about": "log₁₀ of the rate a second of such a move, from each method's mean barrier, with an assumed prefactor of 10¹³ a second, no field, and the film and the charge unchanged. An error of 0.2 eV is 1.5 powers of ten at 400 °C.", "100 °C": {"r²SCAN": -14.3, "r²SCAN+rVV10": -13.9, "PBEsol": -5.9, "HSE06": -15.0, "DD-PBE0": -12.7, "r²SCAN's_slowest_and_fastest_cells": [-15.0, -13.6]}, "400 °C": {"r²SCAN": -2.1, "r²SCAN+rVV10": -1.9, "PBEsol": 2.5, "HSE06": -2.5, "DD-PBE0": -1.2, "r²SCAN's_slowest_and_fastest_cells": [-2.5, -1.7]}}, "by_cell": {"cell 1": {"search": "9 paths that a learned potential proposed, 118 pulls (42 of them drawing together atoms of the film that had lost a bond) and 4 bands met 142 sites and 30 converged saddles, in 9,708 force calls, of which the last 3,616 gained little or nothing.", "r²SCAN": {"lowest_site": {"film's_bonds_changed": {"broken": {"Se–Se": 1}}, "neighbours_Å": "Se 2.67, Se 2.67, Se 3.04, Se 3.26", "guest's_Bader_charge_e": 1.06, "cell's_moment_μB": 0, "film's_strain_energy_eV": 2.02, "atoms_within_3.6_Å_of_the_guest_xyz": "Se 2.66 -0.10 0.24; Se -0.20 2.38 1.20; Se 0.77 1.18 -2.70; Se 0.15 -2.81 1.66; Se 0.92 -2.30 -2.20; Se -2.66 -0.23 2.02"}, "highest_top": {"distance_from_the_lowest_site_Å": 5.4, "film's_bonds_changed_since_then": {"broken": {"As–Se": 1}, "made": {"Se–Se": 1}}, "neighbours_Å": "As 2.80, Se 2.81, Se 2.89, As 3.00, As 3.08", "guest's_Bader_charge_e": 0.81, "cell's_moment_μB": 0, "film's_strain_energy_eV": 2.11, "atoms_within_3.6_Å_of_the_guest_xyz": "As 2.73 0.40 0.50; Se -0.98 -1.82 -1.90; Se 1.43 2.50 0.15; As -2.78 -0.69 -0.92; As -0.09 1.10 2.87; Se 2.78 0.07 -1.89"}, "hops": [{"top_eV": 1.49, "neighbours_at_the_top_Å": "Se 2.64, Se 2.96, Se 3.06, Se 3.12", "next_site_eV": 0.83, "neighbours_there_Å": "Se 2.73, As 2.92, Se 2.94, Se 3.03", "guest_moves_Å": 3.2, "film's_largest_move_Å": 1.1, "lesser_sites_passed": 3}, {"top_eV": 1.97, "neighbours_at_the_top_Å": "As 2.80, Se 2.81, Se 2.89, As 3.00, As 3.08", "next_site_eV": 1.04, "neighbours_there_Å": "Se 2.74, Se 2.74, As 2.79, Se 3.27", "guest_moves_Å": 4.2, "film's_largest_move_Å": 1.4, "lesser_sites_passed": 1}, {"top_eV": 1.54, "neighbours_at_the_top_Å": "Se 2.82, As 2.83, Se 2.92, Se 3.17", "next_site_eV": 1.25, "neighbours_there_Å": "Se 2.75, As 2.81, Se 2.89, Se 3.04, Se 3.08", "guest_moves_Å": 0.4, "film's_largest_move_Å": 1.7, "lesser_sites_passed": 1}, {"top_eV": 1.8, "neighbours_at_the_top_Å": "Se 2.74, Se 2.78, As 2.83, As 3.23", "next_site_eV": 0.77, "neighbours_there_Å": "Se 2.78, Se 2.84, As 2.87, Se 3.09, Se 3.17", "guest_moves_Å": 2.7, "film's_largest_move_Å": 1.6}, {"top_eV": 1.66, "neighbours_at_the_top_Å": "Se 2.85, Se 2.92, Se 2.96, As 3.19", "next_site_eV": 0.69, "neighbours_there_Å": "As 2.71, Se 2.73, Se 2.93, Se 3.01", "guest_moves_Å": 2.1, "film's_largest_move_Å": 1.2}, {"top_eV": 1.45, "neighbours_at_the_top_Å": "Se 2.65, As 2.84, Se 2.93, Se 3.02", "next_site_eV": 1.13, "neighbours_there_Å": "Se 2.68, Se 2.74, As 2.76", "guest_moves_Å": 1.8, "film's_largest_move_Å": 2.1}], "film's_bonds_changed_at_the_end": {"broken": {"As–Se": 2}, "made": {"As–Se": 1, "Se–Se": 1}}, "lasting_change_in_the_film_eV": 0.61}}, "cell 2": {"search": "100 pulls and 2 bands met 110 sites and 7 converged saddles, in 5,228 force calls, of which the last 4,148 gained little or nothing.", "r²SCAN": {"lowest_site": {"film's_bonds_changed": {"broken": {"As–Se": 2, "Se–Se": 1}, "made": {"As–Se": 2}}, "neighbours_Å": "Se 2.70, Se 2.71, Se 2.77, Se 3.28", "guest's_Bader_charge_e": 1.02, "cell's_moment_μB": 0, "film's_strain_energy_eV": 2.03, "atoms_within_3.6_Å_of_the_guest_xyz": "Se 1.37 1.94 1.27; Se -0.66 1.73 -1.98; Se -2.07 0.49 1.76; Se 3.03 -0.67 -1.07; Se 2.03 -1.61 2.38"}, "highest_top": {"distance_from_the_lowest_site_Å": 3.2, "film's_bonds_changed_since_then": {"broken": {"As–Se": 3}, "made": {"As–Se": 5}}, "neighbours_Å": "Se 2.74, Se 2.84, Se 2.96, Se 2.99, Se 3.15", "guest's_Bader_charge_e": 1.08, "cell's_moment_μB": 0, "film's_strain_energy_eV": 2.88, "atoms_within_3.6_Å_of_the_guest_xyz": "Se 0.50 -1.42 2.29; Se -2.45 -1.39 -0.34; Se -2.25 1.61 1.05; Se -1.26 0.82 -2.58; Se 2.21 -0.44 -2.20; As -3.20 0.83 -1.16; Se 1.42 3.23 -0.43"}, "hops": [{"top_eV": 1.6, "top_is": "the highest point of a pull or a band, as no saddle converged", "neighbours_at_the_top_Å": "Se 2.69, Se 2.82, Se 2.95, Se 3.12", "next_site_eV": 1.32, "neighbours_there_Å": "Se 2.70, Se 2.86, Se 2.93, Se 2.96, Se 3.05", "guest_moves_Å": 2.9, "film's_largest_move_Å": 1.3, "lesser_sites_passed": 1}, {"top_is": "the highest point of a pull or a band, as no saddle converged", "neighbours_at_the_top_Å": "Se 2.74, Se 2.84, Se 2.96, Se 2.99, Se 3.15", "next_site_eV": 0.62, "neighbours_there_Å": "Se 2.69, Se 2.84, Se 2.84, Se 3.08, Se 3.25", "guest_moves_Å": 1.5, "film's_largest_move_Å": 1.8}, {"top_eV": 1.5, "neighbours_at_the_top_Å": "Se 2.67, Se 2.76, Se 2.95, Se 3.15", "next_site_eV": 0.64, "neighbours_there_Å": "Se 2.69, Se 2.74, Se 2.76", "guest_moves_Å": 2.4, "film's_largest_move_Å": 1.4}, {"top_eV": 1.11, "neighbours_at_the_top_Å": "Se 2.71, Se 2.74, Se 3.02, As 3.08, As 3.20", "next_site_eV": 0.68, "neighbours_there_Å": "Se 2.72, Se 2.76, Se 2.79, Se 3.22, As 3.23", "guest_moves_Å": 3.4, "film's_largest_move_Å": 1.8, "lesser_sites_passed": 3}, {"top_eV": 1.83, "neighbours_at_the_top_Å": "Se 2.79, Se 2.84, Se 2.85, Se 3.04, As 3.21", "next_site_eV": 1.69, "neighbours_there_Å": "Se 2.75, Se 2.77, Se 2.80, Se 3.13, As 3.14, As 3.21", "guest_moves_Å": 2.7, "film's_largest_move_Å": 0.8, "lesser_sites_passed": 1}], "film's_bonds_changed_at_the_end": {"broken": {"As–Se": 6}, "made": {"As–Se": 7}}, "lasting_change_in_the_film_eV": 0.64}}}, "doubts": ["Some of these results are doubtful; see the notes after them."], "notes_on_the_results": {"doubts": ["In cell 1 the guest leaves the film damaged, so a lower way probably exists, which may be a collective one.", "The highest top in cell 2 is the highest point of a pull or a band, as no saddle converged, so it's rough, and more often too high than too low.", "At the lowest site in cell 2, the guest binds to or undoes a flaw of the cell's own (Se with 1 bonds), which may hold some of the charge, and may be rarer in a real film.", "In cell 2 the guest leaves the film damaged, so a lower way probably exists, which may be a collective one."]}, "run_times": ["further relaxations at one charge, in r²SCAN at the searches' cutoff, in our DFT code, 2 runs (106 atoms): 136 to 140 s each on one H100.", "a stretch of the search for hops, in r²SCAN at the searches' cutoff, in our DFT code, 3 runs (106 atoms): 374 to 603 s each on one H100.", "searches for saddles and their ends with a learned potential, and not DFT, 2 runs (106 atoms): 221 to 531 s each on one shared H100.", "saddles from proposed paths, in r²SCAN at the searches' cutoff, in our DFT code (106 atoms): 285 s on one H100.", "single points in r²SCAN, with the search for lower states, in our DFT code, 8 runs (105 to 106 atoms): 204 to 2,243 s each on 8 vCPUs (AMD EPYC 9755).", "single points in r²SCAN, then r²SCAN+rVV10, then PBEsol, with the search for lower states, in our DFT code, 5 runs (106 atoms): 458 to 588 s each on 8 vCPUs (AMD EPYC 9755).", "single points in HSE06, then DD-PBE0, with the search for lower states, in our DFT code, 5 runs (106 atoms): 49 to 60 s each on one H100.", "relaxations of the film with the guest taken out, in r²SCAN at the searches' cutoff, in our DFT code, 2 runs (105 atoms): 546 to 719 s each on 4 vCPUs (AMD EPYC 9755).", "bands that could complete a lower chain, in r²SCAN at the searches' cutoff, in our DFT code (106 atoms): 42 s on one H100."]}